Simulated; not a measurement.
{"formula": "RbK6O2", "space_group": "Ibam", "property": "band gap", "method": {"name": "HSE06, without phonons or spin–orbit coupling", "program": "dft", "known_error": "In our tests HSE06 left no gap in two magnets that are measured to have one of about 1 eV or more."}, "notes": ["The calculation keeps the crystal's symmetry, so it could miss a gap that needs orbitals or charges to order, or atoms to pair."], "caution": "The crystal's structure or ground state is in some doubt; see the notes after the results.", "structure": {"cell": {"a": 6.963, "b": 15.997, "c": 17.145}, "sites": [["Rb", "4a", 0, 0, 0.25], ["K", "8j", 0.0435, 0.1338, 0], ["K", "16k", 0.0406, 0.3114, 0.0962], ["O", "8j", 0.2085, 0.7506, 0]], "relaxed_in": "r²SCAN+rVV10", "starting_structure": "a calculated one from the Alexandria database"}, "values": {"band_gap_eV": 0.0}, "ground_state": {"method": "r²SCAN+rVV10", "program": "dft", "energy_above_hull_meV_per_atom": 51, "band_gap_eV": 0.0, "magnetic_order": "ferromagnetic", "kind_of_order_is_decided_in_this_method": false}, "notes_on_the_results": {"notes": ["Neither spin has a gap at the Fermi level in HSE06.", "The remaining notes are on the crystal's structure and ground state.", "The magnetic order is undecided, since a rougher run with opposed spins, which are slight within the atomic spheres, ended near or below parallel spins and wasn't followed up. DFT often gives a metal weak moments that the real one lacks, so this one's may not be real."]}, "run_times": {"this_property": ["HSE06 single point with band energies (18 atoms, 9 k-points, bands at 10 k-points, spin-polarised): 53 s on 32 vCPUs (AMD EPYC)."]}}